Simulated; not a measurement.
{"material": "P-3m1 PtSe₂(0001) on Pm-3m SrHg(111)", "family": "joints between two conductors", "design": {"substrate": "SrHg", "film": "PtSe2", "fit": 1}, "method": "One abrupt interface between two stoichiometric slabs in vacuum, at 0 K, with the film strained to the substrate. Indices are on the axes of each space group's standard setting. Each crystal was relaxed beforehand in r²SCAN+rVV10 in VASP. The learned potential PET-MAD ranked its faces and endings, and with D3 chose the arrangement, and but for magnetic metals and some other magnets set the film's thinning and inner displacements and each slab's far face, which DFT holds as they are. r²SCAN+rVV10 in our DFT code (PAW, 480 eV, dipole correction) relaxed up to 6 Å on each side of the interface, and the same atoms of each slab alone, for up to three pairs of endings. The values are those of the pair with the highest work of separation less the cost of its two cuts, which is the potential's less what the bare slabs gain in DFT.", "check_against_measurements": {"summary": "The works were compared with published values for 30 pairs. The 6 pairs of solid elements, whose values rest on estimated surface energies, were 0.27 J/m² off (root mean square), but the 24 of a metal on a carbide, nitride or boride, mostly measured as liquid drops and then raised by 28% (the median by which the solid metals' calculated surface energies exceed their liquids' measured surface tensions), were 1.3 J/m² too high on average, and their differences hardly beat predicting none (1.15 against 1.26 J/m²). The work functions of 41 faces, nearly all of elements, were 0.31 eV off, and 0.11 eV too low on average. Works between other compounds, and the distance, are unchecked. About a fifth of the library was added after this comparison: most of its magnets, ordered alloys and semimetals, every crystal of over 24 atoms, and those with Pr, Nd or a noble gas.", "properties": {"work of separation": {"bar": "missed, with an error in a change of 1.18 J/m², against a bar of 0.45 and 1.44 for predicting no change", "least_change_taken_as_resolved": "1.45 J/m²"}, "contact potential": {"bar": "missed, with an error in a change of 0.41 eV, against a bar of 0.30 and 0.82 for predicting no change", "least_change_taken_as_resolved": "0.45 eV"}}}, "warnings": ["Nothing tests how far the two crystals would react in time, or whether this interface could be grown. Other faces, endings or oxygen contents can give very different values."], "caution": "Some of these results are doubtful; see the notes after them.", "substrate": {"formula": "SrHg", "space_group": "Pm-3m", "lattice_lengths_A": [3.949, 3.949, 3.949], "face": "(111)", "cells_in_the_ending": 1, "outer_planes_before_relaxing": "Sr, Hg at 1.1 Å, Sr at 2.3 Å", "on_the_relaxed_bare_face": "each element's outermost atom lies at a depth of 0.0 Å for Sr and 1.2 Å for Hg", "bare_work_function_eV": 2.54}, "film": {"formula": "PtSe2", "space_group": "P-3m1", "lattice_lengths_A": [3.73, 3.73, 5.346], "face": "(0001)", "cells_in_the_ending": 1, "outer_planes_before_relaxing": "Se, Pt at 1.3 Å, Se at 2.6 Å", "on_the_relaxed_bare_face": "each element's outermost atom lies at a depth of 0.0 Å for Se and 1.3 Å for Pt", "note": "The lattice lengths are the unstrained crystal's, and the bare levels the strained film's.", "bare_work_function_eV": 4.95}, "fit": "9 cells of PtSe₂(0001) on 4 of SrHg(111), with [2-1-10] along [10-1], in 108.0 Å² and 129 atoms; the film is strained by −0.2% and −0.2% in the plane and +0.2% along its normal", "values": {"work_of_separation_J_per_m2": 1.0, "shortest_distance_across_A": 2.89, "contact_potential_eV": 2.41}, "standard_errors": {"contact_potential_eV": 0.19}, "definitions": {"work_of_separation_J_per_m2": "The energy to part the interface into two relaxed slabs, with the film still strained.", "shortest_distance_across_A": "The shortest distance between an atom of the substrate and one of the film.", "contact_potential_eV": "The film's work function less the substrate's, on the bare faces that join.", "standard_errors": "Rough allowances for tied endings, a field in a slab, charge in r²SCAN's bands or a semimetal's gap on the k-mesh. They aren't statistical, and leave out the method's own error."}, "search": ["the learned potential PET-MAD, with D3's dispersion, relaxed 32 placings of 2 pairs of endings, and has a work of separation of 1.18 J/m² for this one", "SrHg ends, before relaxing and in one cell of its face, in Sr, Hg at 1.1 Å, Sr at 2.3 Å", "PtSe₂ ends, before relaxing and in one cell of its face, in Se, Pt at 1.3 Å, Se at 2.6 Å"], "other_endings": ["in the same DFT with SrHg ending in Hg, Sr at 1.1 Å, Hg at 2.3 Å, which ranks 0.04 J/m² behind: contact potential +1.91 eV and work of separation 0.94 J/m², with a bare work function of 3.04 eV for SrHg and Se–Hg nearest across (its joined cell's furthest atom, of Hg, moved 0.65 Å)"], "bonding": "shortest distance across 2.89 Å (Se–Sr, the film's atom first); contacts within 1.17 times their covalent radii and 0.7 Å of both atoms' shortest: Se–Sr 11.1 per nm² at 2.89–3.15 Å, Pt–Sr 2.8 per nm² at 3.46–3.47 Å", "structure": {"cell_A": [[11.168, 0.0, 0.0], [-5.584, 9.672, 0.0], [0.0, 0.0, 40.96]], "symbols": "Hg Sr Hg Sr Hg Sr Hg Sr Hg Sr Hg Sr Hg Sr Hg Sr Hg Sr Hg Sr Hg Sr Hg Sr Hg Sr Hg Sr Hg Sr Hg Sr Hg Sr Hg Sr Hg Sr Hg Sr Hg Sr Hg Sr Hg Sr Hg Sr Se Pt Se Se Pt Se Se Pt Se Se Pt Se Se Pt Se Se Pt Se Se Pt Se Se Pt Se Se Pt Se Se Pt Se Se Pt Se Se Pt Se Se Pt Se Se Pt Se Se Pt Se Se Pt Se Se Pt Se Se Pt Se Se Pt Se Se Pt Se Se Pt Se Se Pt Se Se Pt Se Se Pt Se Se Pt Se Se Pt Se Se Pt Se", "substrate_atoms": 48, "positions_from_the_learned_potential_A": [[0.0, 3.23, 6.55], [2.8, 1.61, 7.42], [0.0, 0.0, 8.56], [0.0, 3.22, 9.79], [2.79, 1.62, 10.84], [-0.0, 0.0, 12.01], [0.0, 3.22, 13.15], [2.79, 1.57, 14.29], [11.13, 0.03, 15.55], [0.05, 3.26, 16.45], [2.79, 1.65, 17.66], [10.71, 0.28, 19.0], [-2.79, 8.06, 6.55], [0.0, 6.45, 7.42], [-2.79, 4.84, 8.56], [-2.79, 8.06, 9.79], [-0.0, 6.45, 10.84], [-2.79, 4.84, 12.01], [-2.79, 8.06, 13.15], [-0.04, 6.47, 14.29], [8.38, 4.81, 15.56], [-2.79, 8.07, 16.76], [0.02, 6.45, 17.66], [8.38, 4.32, 19.0], [5.59, 3.23, 6.55], [8.38, 1.61, 7.42], [5.59, 0.0, 8.56], [5.59, 3.22, 9.79], [8.38, 1.62, 10.84], [5.58, 0.0, 12.01], [5.58, 3.22, 13.15], [8.38, 1.61, 14.11], [5.61, 0.02, 15.56], [5.54, 3.26, 16.46], [8.38, 1.62, 17.19], [6.05, 0.28, 19.0], [2.8, 8.06, 6.55], [5.59, 6.45, 7.42], [2.79, 4.84, 8.56], [2.79, 8.06, 9.79], [5.58, 6.45, 10.84], [2.79, 4.84, 12.01], [2.79, 8.06, 13.15], [5.63, 6.47, 14.29], [2.79, 4.84, 15.48], [2.79, 8.01, 16.45], [5.56, 6.45, 17.66], [2.79, 4.85, 19.07], [-2.78, 8.09, 34.41], [2.8, 0.56, 33.09], [-0.92, 9.16, 31.8], [-2.79, 8.09, 29.09], [2.8, 0.57, 27.78], [-0.92, 9.16, 26.48], [-2.79, 8.08, 23.98], [2.79, 0.56, 22.62], [-1.03, 9.1, 21.32], [0.94, 8.09, 34.41], [6.53, 0.56, 33.09], [2.8, 9.16, 31.8], [0.94, 8.09, 29.09], [6.52, 0.57, 27.78], [2.8, 9.16, 26.48], [0.98, 8.1, 23.82], [6.51, 0.56, 22.43], [2.79, 9.09, 21.0], [4.66, 8.09, 34.41], [10.25, 0.56, 33.09], [-4.64, 9.16, 31.8], [4.66, 8.09, 29.09], [10.24, 0.57, 27.78], [-4.65, 9.16, 26.48], [4.6, 8.1, 23.82], [10.24, 0.56, 22.43], [-4.56, 9.1, 21.32], [-0.92, 4.86, 34.41], [-0.92, 7.01, 33.09], [0.94, 5.94, 31.8], [-0.92, 4.86, 29.09], [-0.92, 7.01, 27.78], [0.94, 5.94, 26.48], [-0.92, 4.8, 23.82], [-0.92, 7.0, 22.61], [0.88, 5.96, 21.15], [2.8, 4.86, 34.41], [2.8, 7.01, 33.09], [4.67, 5.94, 31.8], [2.8, 4.86, 29.09], [2.8, 7.01, 27.78], [4.66, 5.94, 26.48], [2.79, 4.85, 23.76], [2.79, 7.0, 22.45], [4.71, 5.96, 21.15], [6.53, 4.86, 34.41], [6.53, 7.01, 33.09], [-2.78, 5.94, 31.8], [6.52, 4.86, 29.09], [6.52, 7.01, 27.78], [-2.79, 5.94, 26.48], [6.51, 4.8, 23.82], [6.51, 7.0, 22.61], [-2.79, 6.04, 21.32], [0.94, 1.64, 34.41], [0.94, 3.79, 33.09], [2.8, 2.72, 31.8], [0.94, 1.64, 29.09], [0.94, 3.79, 27.78], [2.8, 2.72, 26.48], [0.89, 1.67, 23.82], [0.93, 3.78, 22.45], [2.79, 2.64, 21.15], [4.66, 1.64, 34.41], [4.66, 3.79, 33.09], [6.53, 2.72, 31.8], [4.66, 1.64, 29.09], [4.66, 3.79, 27.78], [6.52, 2.72, 26.48], [4.69, 1.67, 23.82], [4.65, 3.78, 22.45], [6.46, 2.74, 20.99], [8.39, 1.64, 34.41], [8.39, 3.79, 33.09], [-0.92, 2.72, 31.8], [8.38, 1.64, 29.09], [8.38, 3.79, 27.78], [-0.92, 2.72, 26.48], [8.37, 1.63, 23.71], [8.38, 3.78, 22.43], [-0.88, 2.73, 21.0]], "relaxed_positions_A": [[0.0, 3.23, 6.55], [2.8, 1.61, 7.42], [0.0, 0.0, 8.56], [0.0, 3.22, 9.79], [2.79, 1.62, 10.84], [0.0, 0.0, 12.01], [0.0, 3.22, 13.15], [2.78, 1.56, 14.29], [11.13, 0.03, 15.55], [0.05, 3.27, 16.45], [2.82, 1.65, 17.62], [10.71, 0.28, 18.95], [-2.79, 8.06, 6.55], [0.0, 6.45, 7.42], [-2.79, 4.84, 8.56], [-2.79, 8.06, 9.79], [-0.0, 6.45, 10.84], [-2.79, 4.84, 12.01], [-2.79, 8.06, 13.15], [-0.06, 6.49, 14.29], [8.36, 4.85, 15.57], [-2.79, 8.07, 16.81], [0.05, 6.43, 17.61], [8.36, 4.31, 18.96], [5.59, 3.23, 6.55], [8.38, 1.61, 7.42], [5.59, 0.0, 8.56], [5.59, 3.22, 9.79], [8.38, 1.62, 10.84], [5.58, 0.0, 12.01], [5.58, 3.22, 13.15], [8.37, 1.62, 14.13], [5.57, 0.01, 15.57], [5.52, 3.27, 16.44], [8.38, 1.62, 17.2], [6.05, 0.29, 18.96], [2.8, 8.06, 6.55], [5.59, 6.45, 7.42], [2.79, 4.84, 8.56], [2.79, 8.06, 9.79], [5.58, 6.45, 10.84], [2.79, 4.84, 12.01], [2.79, 8.06, 13.15], [5.62, 6.49, 14.29], [2.77, 4.85, 15.47], [2.78, 8.01, 16.45], [5.58, 6.42, 17.62], [2.79, 4.85, 19.08], [-2.82, 8.09, 34.29], [2.77, 0.57, 32.98], [-0.95, 9.17, 31.69], [-2.82, 8.09, 28.97], [2.76, 0.57, 27.67], [-0.96, 9.17, 26.36], [-2.8, 8.08, 23.96], [2.79, 0.56, 22.61], [-1.04, 9.09, 21.28], [0.91, 8.09, 34.29], [6.49, 0.57, 32.98], [2.77, 9.17, 31.69], [0.9, 8.09, 28.97], [6.49, 0.57, 27.67], [2.76, 9.17, 26.36], [1.0, 8.1, 23.76], [6.52, 0.55, 22.38], [2.8, 9.06, 20.88], [4.63, 8.09, 34.29], [10.21, 0.57, 32.98], [-4.68, 9.17, 31.69], [4.63, 8.09, 28.97], [10.21, 0.57, 27.67], [-4.68, 9.17, 26.36], [4.58, 8.09, 23.76], [10.24, 0.55, 22.38], [-4.54, 9.09, 21.27], [-0.95, 4.87, 34.29], [-0.95, 7.02, 32.98], [0.91, 5.94, 31.69], [-0.96, 4.87, 28.97], [-0.96, 7.02, 27.67], [0.9, 5.94, 26.36], [-0.91, 4.78, 23.76], [-0.92, 7.0, 22.61], [0.85, 5.98, 21.08], [2.77, 4.87, 34.29], [2.77, 7.02, 32.98], [4.63, 5.94, 31.69], [2.76, 4.87, 28.97], [2.76, 7.02, 27.67], [4.63, 5.94, 26.36], [2.79, 4.85, 23.7], [2.79, 6.99, 22.39], [4.74, 5.97, 21.08], [6.49, 4.87, 34.29], [6.49, 7.02, 32.98], [-2.81, 5.94, 31.69], [6.49, 4.87, 28.97], [6.49, 7.02, 27.67], [-2.82, 5.94, 26.36], [6.49, 4.79, 23.77], [6.51, 7.0, 22.6], [-2.79, 6.05, 21.28], [0.91, 1.64, 34.29], [0.91, 3.79, 32.98], [2.77, 2.72, 31.69], [0.9, 1.64, 28.97], [0.9, 3.79, 27.67], [2.76, 2.72, 26.36], [0.88, 1.68, 23.76], [0.94, 3.78, 22.39], [2.8, 2.6, 21.08], [4.63, 1.64, 34.29], [4.63, 3.79, 32.98], [6.49, 2.72, 31.69], [4.63, 1.64, 28.97], [4.63, 3.79, 27.67], [6.49, 2.72, 26.36], [4.7, 1.68, 23.77], [4.65, 3.78, 22.39], [6.46, 2.74, 20.9], [8.35, 1.64, 34.29], [8.35, 3.79, 32.98], [-0.95, 2.72, 31.69], [8.35, 1.64, 28.97], [8.35, 3.79, 27.67], [-0.96, 2.72, 26.36], [8.38, 1.63, 23.61], [8.38, 3.77, 22.38], [-0.85, 2.74, 20.88]], "largest_force_eV_per_A": 0.02}, "notes_on_the_results": {"warnings": ["PtSe₂ has few states at its Fermi level, which its faces, strain or doping can therefore move, and it's calculated without spin–orbit coupling. On this k-mesh its slab shows a gap of 0.38 eV, within which that level is unsure, and the standard errors allow half of it.", "The calculated cell of PtSe₂ differs in shape from its measured one by over 5%, so the fit and the strains may not be the real crystal's."]}, "run_times": ["structure search with the learned potential PET-MAD and D3 (129 atoms): 185 s on 16 vCPUs (AMD EPYC).", "r²SCAN+rVV10 relaxation of a slab in our DFT code, 3 runs (81 to 129 atoms): 111 to 818 s each on 16 vCPUs (Intel Xeon).", "r²SCAN+rVV10 single point of a slab in our DFT code, 2 runs (129 atoms): 338 to 524 s each on 60 vCPUs (Intel Xeon).", "r²SCAN+rVV10 relaxation of a slab in our DFT code, 2 runs (48 atoms): 53 to 156 s each on 16 vCPUs (AMD EPYC).", "r²SCAN+rVV10 single point of a slab in our DFT code (48 atoms): 701 s on 16 vCPUs (Intel Xeon).", "r²SCAN+rVV10 single point of a slab in our DFT code, 2 runs (48 to 81 atoms): 122 to 347 s each on 16 vCPUs (Intel Xeon)."]}